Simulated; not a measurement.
{"title": "Hydrogen abstraction by a radical, on α-cristobalite SiO₂(101) with 4.9 single silanols per nm²: first Mo(NtBu)₂(NMe₂)₂ binds at O–H and loses NMe₂ as HNMe₂; and in this step the radical O takes a hydrogen from the grafted group's NMe₂", "sort": "hydrogen abstraction by a radical", "process": "Steps of this sort occur in a plasma's half-cycle of atomic layer deposition. These molecules and this surface are one of many combinations that were calculated for comparison, and need not be a working process.", "equation": "O–Mo(NtBu)₂(NMe₂)* + O → O–Mo(NtBu)₂(NMeCH₂)* + OH", "notation": "A star marks what is bound to the surface. The atoms before a grafted atom count the surface's hydrogens that its ligands have taken, and it may be bonded to more. NtBu is tert-butylimido and NMe₂ is dimethylamido.", "surface": "α-cristobalite SiO₂(101) with 4.9 single silanols per nm², carrying the product of O–H* + Mo(NtBu)₂(NMe₂)₂ → O–Mo(NtBu)₂(NMe₂)* + HNMe₂. Its Mo atom is bonded to one O of the face's own", "molecules": ["Mo(NtBu)₂(NMe₂)₂, bis(tert-butylimido)bis(dimethylamido)molybdenum", "O, oxygen atom"], "series": [{"series": "on α-cristobalite SiO₂(101) with 4.9 single silanols per nm²: first M(NtBu)₂(NMe₂)₂ binds at O–H and loses NMe₂ as HNMe₂; and in this step the radical O takes a hydrogen from the grafted group's NMe₂", "what_changes": "the central atom M", "here": "Mo"}, {"series": "on α-cristobalite SiO₂(101) with 4.9 single silanols per nm²: first Mo(NtBu)₂(NMe₂)₂ binds at O–H and loses NMe₂ as HNMe₂; and in this step the radical R takes a hydrogen from the grafted group's NMe₂", "what_changes": "the radical R", "here": "O"}], "method": {"slab": "The slab was cut from the bulk crystal, with two sheets of tetrahedra. Its lowest layers are held at the bulk's places, and their cut bonds are capped with H. Its top was annealed with the learned potential PET-MAD-S 1.6, and r²SCAN+rVV10 then chose among several forms. The cell has r²SCAN+rVV10's own lattice constants. For this record DFT relaxed all but the 40 held atoms of the slab's 149 (MoSi₃₂C₁₀H₃₉N₃O₆₄), in a periodic cell of 12.86 by 12.86 Å at 99° (1.63 nm²) that is 27.5 Å high.", "dft": "Plane-wave PAW DFT in our DFT code, with a cutoff of 540 eV (around which the plane waves fade out), the Γ point alone, Gaussian smearing of 0.01 eV and a dipole correction. Each gas is one molecule in a box, at the same cutoff. Structures were converged on r²SCAN+rVV10's own forces, to 0.03 eV/Å unless a doubt says otherwise, by our optimiser, in which a learned potential only chooses the next point. Each energy is then a single point with a search for lower electronic states, magnetic ones included. The values in HSE06-D3(BJ), rev-vdW-DF2 and RPBE are such single points on r²SCAN+rVV10's structures, and not those methods' own minima or saddles. RPBE has no dispersion term, so can put a state that dispersion binds, as it does a large adsorbed molecule, far too high.", "search": "The radical was set down by rule at the 2 most open sites, and the path was sought in DFT from there. A wider search, with a learned potential, gave no path that DFT followed without other bonds changing. Another path, or another reaction altogether, may exist.", "zero_point_terms": "They are harmonic, from the vibrations of 6 atoms at and around the reacting bonds, with all the others held. Each is for r²SCAN+rVV10's own states, and needn't suit a method whose value is between others.", "warnings": "The optimiser's points go through the program's interface for dynamics, which can warn of a trajectory's energy whenever the search jumps to an unrelated structure. A real change of electronic state at a given structure shows against its single point, and is then listed as a doubt."}, "known_errors": ["This sort of step hasn't been checked against measurements. Where 17 of our saddles' energies from the gas were set against experiments, mostly for small molecules on silicon and metals, r²SCAN+rVV10 was off by 0.38 eV on average (70% of their mean size), and too low in 16. On the same structures the error was 0.30 eV (55%) in rev-vdW-DF2, 0.28 eV (51%) in RPBE.", "On our structures, mostly of non-metals, VASP's single points repeated 133 of r²SCAN+rVV10's barriers to 0.008 eV on average (1% of their mean size), and 159 reaction energies to 0.012 eV (1%). A finer k-mesh moved such values by under 0.01 eV on average (under 1%), and by 0.17 eV at most.", "Energies are electronic ones, extrapolated to no smearing, with no zero-point, thermal or entropy terms and no spin–orbit coupling. They hold for this slab and coverage, and the slab's size wasn't varied for this case."], "reacting_bonds": {"where_the_product's_search_began": "from a CH₃ bonded to one N", "bonds_to_form": ["O150–H145"], "bonds_to_break": ["C141–H145"]}, "outcome": "No path for this step was found, so the barrier is unknown. One search ended thus: “It reacted in another way first.” The surface after the step is the product that the potential put first, relaxed by DFT. The lowest product found is another.", "values": [{"quantity": "barrier", "definition": "No path was found.", "eV": null}, {"quantity": "reaction energy", "definition": "The energy of the products apart less that of the reactants apart. It's negative where the step releases energy.", "eV": {"r²SCAN+rVV10": -0.76, "HSE06-D3(BJ)": -0.55, "rev-vdW-DF2": -0.82, "RPBE": -0.57}, "agreement": "The slab's 3 methods with dispersion agree on the sign, and span 0.27 eV, or 36% of r²SCAN+rVV10's value. RPBE, without dispersion, has the same sign as r²SCAN+rVV10.", "zero_point_term_to_add_eV": {"r²SCAN+rVV10": -0.1}}, {"quantity": "reaction energy to the lowest product found", "definition": "The same equation's energy, to the lowest product of a separate search over sites and conformers, which a learned potential proposed and DFT relaxed. No path to that product was calculated. This case's series take this value. Its route or site, before it relaxed: from a CH₃ bonded to one N. In it C141 is bonded to H146, H144 and N142.", "eV": {"r²SCAN+rVV10": -0.86, "HSE06-D3(BJ)": -0.77, "rev-vdW-DF2": -0.91, "RPBE": -0.81}, "agreement": "The slab's 3 methods with dispersion agree on the sign, and span 0.14 eV, or 16% of r²SCAN+rVV10's value. RPBE, without dispersion, has the same sign as r²SCAN+rVV10."}], "states": {"about": "All of these are r²SCAN+rVV10's, unless a key names another method. An atom's number is its place in the cell, and a bonded neighbour is any atom within about 1.3 times the sum of the covalent radii, which at a saddle can be a mere contact. Stiff vibrations are the harmonic ones above 1300 cm⁻¹, of the atoms around the reacting bonds alone. Atoms' moments are Hirshfeld's. A slab's gap and edges are those of the whole thin slab at its k-points, surface states and underside included, so they aren't the material's own. Where a molecule has no bound empty level, its LUMO is a state of its box. The dipole is the whole cell's, and is positive where its positive end is on top.", "in_order": [{"state": "the surface before the step", "is": "a minimum", "lengths_Å": {"C141–H145": 1.09}, "stiff_vibrations_per_cm": [1442, 1483, 1492, 2965, 3027, 3126], "bonded_neighbours_Å": {"C141": "H145 1.09, H146 1.10, H144 1.10, N142 1.45", "H145": "C141 1.09"}, "bader_charges_e": {"C141": 0.39, "H145": 0.02}, "gap_eV": {"r²SCAN+rVV10": 3.62, "HSE06-D3(BJ)": 4.5}, "band_edges_from_the_vacuum_eV": {"r²SCAN+rVV10": {"highest_filled": -5.55, "lowest_empty": -1.92}, "HSE06-D3(BJ)": {"highest_filled": -6.11, "lowest_empty": -1.61}}, "dipole_e_Å": 0.54}, {"state": "the arriving gas", "is": "an atom of O", "bonded_neighbours_Å": {"O150": "none"}, "bader_charges_e": {"O150": 0.0}, "moments_muB": {"molecule": 2.0, "O150": 2.0}}, {"state": "the surface after the step", "is": "a minimum", "stiff_vibrations_per_cm": [1374, 1533, 3112, 3242], "bonded_neighbours_Å": {"C141": "H144 1.08, H146 1.09, N142 1.31"}, "bader_charges_e": {"C141": 0.6}, "moments_muB": {"cell": 1.0, "Mo112": 0.44, "C141": 0.27}, "gap_eV": {"r²SCAN+rVV10": 1.08, "HSE06-D3(BJ)": 1.79}, "band_edges_from_the_vacuum_eV": {"r²SCAN+rVV10": {"highest_filled": -3.41, "lowest_empty": -2.33}, "HSE06-D3(BJ)": {"highest_filled": -3.81, "lowest_empty": -2.02}}, "dipole_e_Å": 0.61}, {"state": "the leaving gas", "is": "a molecule of HO", "lengths_Å": {"O150–H145": 0.97}, "stiff_vibrations_per_cm": [3715], "bonded_neighbours_Å": {"H145": "O150 0.97", "O150": "H145 0.97"}, "bader_charges_e": {"H145": 0.56, "O150": -0.56}, "moments_muB": {"molecule": 1.0, "O150": 0.96}, "homo_lumo_gap_eV": {"r²SCAN+rVV10": 2.34, "HSE06-D3(BJ)": 4.1}}]}, "structures": {"about": "Positions in Å of the reacting groups and the atoms that hold them, with the vacuum along +z. The slab is periodic in its plane, so two bonded atoms may be printed a cell apart. The minima and saddles are r²SCAN+rVV10's.", "the surface before the step": "C141 -1.09 13.03 16.81; N142 -0.47 11.86 16.23; H144 -1.32 12.86 17.87; H145 -0.44 13.89 16.72; H146 -2.04 13.24 16.29", "the surface after the step": "C141 -0.44 12.12 15.91; N142 0.59 11.50 16.42; H144 -0.34 12.60 14.95; H146 -1.39 12.14 16.43"}, "run_times": ["search for the lowest product with the learned potential PET-MAD and D3(BJ), 2 runs (150 to 159 atoms): 507 to 1,005 s each on 16 vCPUs (AMD EPYC).", "first guesses at the step's saddles with the learned potential PET-MAD and D3(BJ) (159 atoms): 811 s on 16 vCPUs (AMD EPYC).", "relaxations with a learned potential, and not DFT (149 atoms): 63 s on one shared H100.", "checks of the proposed structures with the learned potential PET-MAD and D3(BJ) (159 atoms): 81 s on 8 vCPUs (AMD EPYC).", "r²SCAN+rVV10 relaxation in our DFT code, with the learned potential PET-MAD choosing the steps, 15 runs (112 to 149 atoms): 32 to 948 s each on 16 vCPUs (AMD EPYC, AMD EPYC 9755, Intel Xeon, Intel Xeon Platinum 8488C).", "r²SCAN+rVV10 single point in our DFT code, with a search for lower electronic states, 15 runs (112 to 149 atoms): 43 to 257 s each on 16 vCPUs (AMD EPYC, AMD EPYC 9755, Intel Xeon, Intel Xeon 6975P-C).", "r²SCAN+rVV10 relaxation of a molecule in our DFT code, with the learned potential PET-MAD choosing the steps (47 atoms): 85 s on 16 vCPUs (Intel Xeon).", "r²SCAN+rVV10 single point of a molecule in our DFT code, with a search for lower electronic states (47 atoms): 122 s on 16 vCPUs (Intel Xeon).", "r²SCAN+rVV10 relaxation of a molecule in our DFT code, with the learned potential PET-MAD choosing the steps, 2 runs (1 to 2 atoms): 26 to 43 s each on 8 vCPUs (AMD EPYC, Intel Xeon).", "r²SCAN+rVV10 single point of a molecule in our DFT code, with a search for lower electronic states, 2 runs (1 to 2 atoms): 25 to 40 s each on 8 vCPUs (AMD EPYC, Intel Xeon).", "r²SCAN+rVV10 search for saddles and their ends in our DFT code, with the learned potential PET-MAD choosing the steps (150 atoms): 6,969 s on 16 vCPUs (AMD EPYC).", "rev-vdW-DF2 single point in our DFT code, with a search for lower electronic states, 6 runs (148 to 149 atoms): 55 to 166 s each on 16 vCPUs (AMD EPYC, AMD EPYC 9755, Intel Xeon).", "RPBE single point in our DFT code, with a search for lower electronic states, 6 runs (148 to 149 atoms): 36 to 98 s each on 16 vCPUs (AMD EPYC, Intel Xeon, Intel Xeon 6975P-C).", "HSE06-D3(BJ) single point in our DFT code, with a search for lower electronic states, 6 runs (148 to 149 atoms): 191 to 591 s each on 16 vCPUs (AMD EPYC, Intel Xeon).", "ωB97M-V single point in our DFT code, with a search for lower electronic states, 2 runs (148 atoms): 2,454 to 3,598 s each on 16 vCPUs (Intel Xeon).", "rev-vdW-DF2 single point of a molecule in our DFT code, with a search for lower electronic states, 2 runs (1 to 2 atoms): 21 to 41 s each on 8 vCPUs (AMD EPYC, AMD EPYC 9755).", "RPBE single point of a molecule in our DFT code, with a search for lower electronic states, 2 runs (1 to 2 atoms): 10 to 17 s each on 8 vCPUs (AMD EPYC, AMD EPYC 9755).", "HSE06-D3(BJ) single point of a molecule in our DFT code, with a search for lower electronic states, 2 runs (1 to 2 atoms): 10 to 17 s each on 8 vCPUs (AMD EPYC, AMD EPYC 9755).", "r²SCAN+rVV10 force constants by finite differences in our DFT code, 4 runs (148 to 149 atoms): 293 to 1,119 s each on 16 vCPUs (AMD EPYC, Intel Xeon).", "r²SCAN+rVV10 force constants by finite differences in our DFT code, 2 runs (1 to 2 atoms): 32 to 160 s each on 8 vCPUs (AMD EPYC, AMD EPYC 9755).", "search for the step's paths with the learned potential PET-MAD and D3(BJ) (150 atoms): 8,395 s on 16 vCPUs (Intel Xeon)."]}